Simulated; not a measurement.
{"formula": "SrCu3S3", "space_group": "R-3", "property": "plasma frequency and Fermi velocity", "method": {"name": "r²SCAN", "program": "The DFT code and BoltzTraP2 26.3.1", "known_error": "In our tests on 28 metals, its plasma frequencies missed the measured ones by 13% in the median and were mostly too high, most of all in the magnets Fe and FeSn, at 1.7 and 2.6 times the measured."}, "notes": ["BoltzTraP2 interpolated the bands from 138 irreducible k-points. The sums over the Fermi surface are at 300 K, without spin–orbit coupling. The plasma frequency is Drude's, unscreened. All electrons are taken to have one mean free path λ, which isn't calculated. Correlations that make electrons heavier are left out."], "structure": {"cell": {"a": 6.661, "c": 20.923}, "sites": [["Sr", "6c", 0, 0, 0.1666], ["Cu", "18f", 0.0001, 0.3327, 0.9575], ["S", "18f", 0.0006, 0.3326, 0.4065]], "relaxed_in": "r²SCAN", "starting_structure": "a calculated one from the Alexandria database"}, "values": {"plasma_frequency_eV": 2.25, "rms_fermi_velocity_1e5_m_per_s": 2.48, "resistivity_times_mean_free_path_1e-16_ohm_m2": 26.1, "lowest_plasma_frequency_eV": 1.21, "highest_plasma_frequency_eV": 2.62, "resistivity_times_mean_free_path_along_best_axis_1e-16_ohm_m2": 19.5, "resistivity_times_mean_free_path_along_worst_axis_1e-16_ohm_m2": 83.3}, "ground_state": {"method": "r²SCAN", "program": "dft", "energy_above_hull_meV_per_atom": 39, "magnetic_order": "none"}, "notes_on_the_results": {"notes": ["The plasma frequency is 2.62 eV in the ab plane and 1.21 along c, with a root mean square of 2.25. On their own k-mesh, these sums have 0.60 states per eV and atom at the Fermi level.", "The resistivity times λ is 19.5 × 10⁻¹⁶ Ω m² in the ab plane and 83.3 along c, with a harmonic mean of 26.1."]}, "run_times": {"this_property": ["r²SCAN single point with band energies, 3 runs (14 atoms, 196 k-points): from 11 s (bands at 56 k-points) to 38 s (bands at 320 k-points) on 16 vCPUs (AMD EPYC), summing to 66 s.", "BoltzTraP2, band interpolation and Boltzmann transport, 2 runs (14 atoms, 5 bands): 3 s (56 irreducible k-points) and 3 s (138 irreducible k-points) on 4 vCPUs (AMD EPYC).", "Together these used 18 vCPU-minutes."]}}